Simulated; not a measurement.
{"formula": "Ca2Tl2N", "space_group": "P-3m1", "property": "relaxed structure and formation energy", "method": {"name": "r²SCAN", "program": "our DFT code", "known_error": "On compounds other than oxides and halides in our tests, it missed measured formation enthalpies by 0.06 eV per atom and volumes by 1.6% on average. Its competing phases and elements may have used any of our builds. Put on one zero, their energies agreed within 0.13 meV per atom in nine of ten, but about one magnetic run in fifty ended in another state."}, "notes": ["A learned potential took the relaxation's first steps, and DFT finished it. No distortion of lower symmetry was looked for, except any that an order of spins or orbitals brings, so the crystal may be unstable against one.", "The values with spin–orbit coupling rest on a further run, with no atom moved. All the others leave it out. In our tests on six compounds, our DFT code and VASP differed by 0.01 eV per atom on average in the coupling's effect on the formation energy.", "The hull is built from a list of measured and predicted phases of these elements, in the same method. Most of those were relaxed by a learned potential and then loosely by DFT, which in a few left the potential's cell as it was.", "Without spin–orbit coupling, which lowers free atoms of Tl, Pb, Bi and Po, the cohesive energy is too high.", "The states at the Fermi level are averaged over about 0.1 eV.", "The formation energy is relative to fcc Ca, hcp Tl and N₂ molecules.", "Our list of phases has no other structure of this formula, so none was compared."], "structure": {"cell": {"a": 3.561, "c": 10.757}, "sites": [["Ca", "2d", "1/3", "2/3", 0.1158], ["Tl", "2d", "1/3", "2/3", 0.6219], ["N", "1a", 0, 0, 0]], "relaxed_in": "r²SCAN", "before_relaxation": {"source": "a calculated one from the Alexandria database", "space_group": "P-3m1", "cell": {"a": 3.6, "c": 10.865}, "sites": [["Ca", "2d", "1/3", "2/3", 0.1151], ["Tl", "2d", "1/3", "2/3", 0.6212], ["N", "1a", 0, 0, 0]]}}, "values": {"formation_energy_eV_per_atom": -0.671, "energy_above_hull_meV_per_atom": 0, "cohesive_energy_eV_per_atom": 3.3, "band_gap_eV": 0.0, "states_at_fermi_level_per_eV_per_atom": 0.3, "unenhanced_sommerfeld_coefficient_mJ_per_K2_per_mol_of_atoms": 0.7, "density_g_per_cm3": 7.07, "volume_Å3_per_atom": 23.62, "magnetic_order": "none", "formation_energy_with_spin_orbit_eV_per_atom": -0.704, "band_gap_with_spin_orbit_eV": 0.0, "states_at_fermi_level_with_spin_orbit_per_eV_per_atom": 0.18, "dimensions_of_bonding": 3, "is_polar": false, "nearest_neighbours_Å": {"Ca–N": 2.4, "Tl–Tl": 3.33}, "neighbours": {"Ca": "3 N at 2.40 Å, 3 Ca at 3.23 Å and 3 Tl at 3.49 Å", "Tl": "9 Tl (3 at 3.33 and 6 at 3.56 Å) and 3 Ca at 3.49 Å [anticuboctahedron]", "N": "6 Ca at 2.40 Å [NCa₆ octahedron, angles 84 to 96°]"}, "lowest_mixture_of_other_formulas": [{"formula": "Ca2TlN", "space_group": "Cmcm", "share_of_atoms": 0.8, "formation_energy_eV_per_atom": -0.797, "structure_is_by_analogy": true}, {"formula": "Tl", "share_of_atoms": 0.2}], "energy_above_that_mixture_meV_per_atom": -33}, "notes_on_the_results": {"notes": ["Through its 3 N, Ca shares edges with 3 Ca, and corners with 9 Ca (Ca–N–Ca 96 to 180°). That count leaves out Tl.", "The relaxed crystal is itself among the listed phases, one from Alexandria.", "No moments survive from a start with parallel spins."]}, "run_times": {"relaxation_and_ground_state": ["The learned potential PET-MAD, first guess at the structure, which DFT may not use (5 atoms): 13 s on 4 vCPUs (Intel Xeon).", "Our DFT code, r²SCAN single point, 4 runs (5 atoms): from 6 s (144 k-points, spin-polarised) to 16 s (960 k-points) on 4 vCPUs (Intel Xeon), summing to 38 s.", "Our DFT code, r²SCAN relaxation (5 atoms, 432 k-points, 5 steps): 13 s on 4 vCPUs (Intel Xeon).", "Our DFT code, r²SCAN relaxation (5 atoms, 960 k-points, 5 steps): 5 s on 16 vCPUs (AMD EPYC).", "Our DFT code, r²SCAN single point with band energies (5 atoms, 484 k-points, bands at 182 k-points): 15 s on 4 vCPUs (Intel Xeon).", "Our DFT code, r²SCAN single point with density of states (5 atoms, 192 k-points, 1,536-point k-mesh for the density of states): 11 s on 4 vCPUs (Intel Xeon).", "Our DFT code, r²SCAN+SOC single point with density of states (5 atoms, 192 k-points, 1,536-point k-mesh for the density of states): 12 s on 16 vCPUs (Intel Xeon).", "Together these used 11 vCPU-minutes."]}}